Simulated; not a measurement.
{"formula": "MgRh2Ge", "space_group": "Fm-3m", "property": "optical response and colour of a metal", "method": {"name": "r²SCAN", "program": "dft", "known_error": "In our tests on 21 metals, its reflectance near 633 nm missed the measured one by 4 percentage points in the median, but by 19 to 28 in copper, TiN and AuAl₂, and in an earlier test by 38 in VN."}, "notes": ["The spectrum is that of independent particles, without local fields or spin–orbit coupling. The free electrons' damping isn't calculated, but taken as 0.1 eV. The transitions between bands are smeared by 0.1 eV, and their lifetimes, which would smooth peaks and dips, are left out.", "A reflectance is a flat surface's at normal incidence, and the colour is that of its mirror reflection in daylight. They and ε are means over polarisations. The film is free-standing and has that mean ε, and the sunlight is AM1.5G. The sphere is far smaller than the wavelength, and a value for a range is a mean over photon energy. The dip is the lowest clear local minimum from 390 to 750 nm, and its place is only rough.", "The lowest plasmon is taken as the first energy at which ε₁ rises through zero with an ε₂ under 2, or under 5 if that zero is sharp. The strongest peak of energy loss can lie far higher. Over 8 eV ε₁ often grazes zero, so the plasmon can be many eV wide, and another zero could have counted. Its energy hasn't been tested against measurement."], "values": {"unscreened_plasma_energy_of_free_electrons_eV": 4.41, "lowest_plasmon_eV": 19.57, "interband_onset_eV": null, "reflectance_percent": {"450 nm": 43, "550 nm": 46, "633 nm": 45, "650 nm": 45}, "permittivity_at_633_nm": {"ε1": 5.0, "ε2": 15}, "dip_in_reflectance": {"wavelength_nm": 610, "reflectance_percent": 45}, "interband_ε2": {"0.5 eV": 11, "0.75 eV": 21, "1 eV": 24, "1.25 eV": 21, "1.5 eV": 18, "2 eV": 15, "3 eV": 13, "5 eV": 7.6}, "colour_CIELAB": {"L*": 74, "a*": -4, "b*": 0, "C*": 4}, "sunlight_absorbed_by_an_opaque_piece_percent": 49, "daylight_through_a_10_nm_film_percent": 27, "absorption_of_a_small_sphere_in_water_um2_per_um3": {"400 to 700 nm": 15, "700 to 1350 nm": 6.6}, "mean_interband_ε2_from_800_to_2500_nm": 20}, "structure": {"cell": {"a": 6.052}, "sites": [["Mg", "4a", 0, 0, 0], ["Rh", "8c", 0.25, 0.25, 0.25], ["Ge", "4b", 0.5, 0.5, 0.5]], "relaxed_in": "r²SCAN", "starting_structure": "a calculated one from the Materials Project"}, "ground_state": {"method": "r²SCAN", "program": "dft", "energy_above_hull_meV_per_atom": 0, "magnetic_order": "none"}, "notes_on_the_results": {"notes": ["The mean ε₁ first rises through zero at 0.82 eV, but with an ε₂ of 27 that is too damped to count as a plasmon. The lowest zero that is sharp, or has little loss, is the plasmon at 19.57 eV.", "Up to 8 eV, the mean ε₂ of the transitions between bands has local peaks of 24 at 1.0 eV, 19 at 2.4 eV and 13 at 5.2 eV. It is already over 1 at 0.3 eV, the lowest energy that is looked at, so no onset is given. A clear window, in which it stays under 1 just above the plasmon, is looked for only where the plasmon lies under 5 eV.", "Between 0.5 and 5 eV, a small sphere of it in water absorbs with its most prominent peak at 4.44 eV, where its cross-section for each volume is 52 μm² per μm³ and ε is 0.74 + 6.3i. The sphere's plasmon needs ε₁ near −3.5 and a small ε₂."]}, "run_times": {"this_property": ["r²SCAN single point with independent-particle optics (4 atoms, 10×10×10 k-mesh, 28 empty bands): 1.7 min on 4 vCPUs (AMD EPYC)."]}}